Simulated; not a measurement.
{"formula": "Ti2CSb", "space_group": "R-3m", "property": "electric field gradients and quadrupole couplings", "method": {"name": "r²SCAN", "program": "dft", "known_error": "In our tests on 74 crystals, 83 quadrupole couplings of various elements lay typically 10% from the measured ones, and within 25% four times in five, though small ones can be far off."}, "notes": ["The gradients are for atoms at rest. Vzz is the tensor's principal value of largest size. A coupling is the size of eQVzz/h, for the isotope's tabulated quadrupole moment Q (Stone, IAEA, INDC(NDS)-0833, 2021).", "Spin–orbit coupling is left out, which can move the gradients at and beside Sb. In our tests it moved some heavy elements' by next to nothing, and Bi's in Bi₂Se₃ by over half."], "caution": "Some of these results are doubtful; see the notes after them.", "values": {"sites": {"Ti": {"Vzz_1e21_V_per_m2": 1.71, "asymmetry": 0.0, "isotope": "49Ti", "quadrupole_coupling_size_MHz": 10.2, "highest_NQR_line_MHz": 2.19}, "C": {"Vzz_1e21_V_per_m2": 0.23, "asymmetry": 0.0}, "Sb": {"Vzz_1e21_V_per_m2": -27.7, "asymmetry": 0.0, "Vzz_axis": "along c", "isotope": "121Sb", "quadrupole_coupling_size_MHz": 364, "highest_NQR_line_MHz": 109}}}, "structure": {"cell": {"a": 3.232, "c": 20.157}, "sites": [["Ti", "6c", 0, 0, 0.2807], ["C", "3a", 0, 0, 0], ["Sb", "3b", 0, 0, 0.5]], "relaxed_in": "r²SCAN", "starting_structure": "a calculated one from the Alexandria database"}, "ground_state": {"method": "r²SCAN", "program": "dft", "energy_above_hull_meV_per_atom": 55, "magnetic_order": "none"}, "notes_on_the_results": {"notes": ["By Löwdin's projections, Sb's p orbital along the axis of Vzz holds 1.41 electrons, and the two across it 1.10 each on average. These counts move charge from anions to cations, so they compare only between sites with like neighbours, and to about 0.03 electron. In our tests such counts followed large changes of a gradient, but not always those of about 10%.", "At Ti and C, a coarser mesh of k-points may change the gradient by up to a quarter, or by 0.04 × 10²¹ V/m² where it is small.", "The remaining notes are on the crystal's structure and ground state.", "Another structure of this formula, one from Alexandria in space group P6_3/mmc, lies 47 meV per atom below the crystal."]}, "run_times": {"this_property": ["r²SCAN single point with electric field gradients (4 atoms, 17,150 k-points): 18 s on 16 vCPUs (Intel Xeon).", "r²SCAN single point with electric field gradients (4 atoms, 6,250 k-points): 31 s on 4 vCPUs (Intel Xeon).", "r²SCAN single point (4 atoms, 4,096 k-points): 31 s on 4 vCPUs (Intel Xeon).", "Together these used 8.9 vCPU-minutes."]}}